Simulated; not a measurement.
{"formula": "Gd2ThMg", "space_group": "P4/mmm", "property": "electric field gradients and quadrupole couplings", "method": {"name": "r²SCAN", "program": "dft", "known_error": "In our tests on 74 crystals, none a known magnet or with a U, 83 quadrupole couplings lay typically 10% from the measured ones, but small ones can be far off, and in four salts with nearly degenerate d orbitals Fe's Mössbauer splittings were mostly 1.6 to 3 times too large."}, "notes": ["The gradients are for atoms at rest. Vzz is the tensor's principal value of largest size. A coupling is the size of eQVzz/h, for the isotope's tabulated quadrupole moment Q (Stone, IAEA, INDC(NDS)-0833, 2021).", "Spin–orbit coupling is left out, which can move the gradients at and beside Gd and Th. In our tests it moved some heavy elements' by next to nothing, and Bi's in Bi₂Se₃ by over half.", "The gradient at Gd is less sure than the known error says: in our tests on three metals, Gd's was 0.4 to 1.6 times the measured one.", "We haven't compared a gradient at Th with measurement, so the known error doesn't cover it.", "The gradients are those of the magnetic state, whose order, uneven filling of the orbitals or slight distortion can give a site a gradient or an asymmetry that the structure's symmetry forbids. Where it makes a site's atoms differ, the largest is given. An NQR line leaves out the hyperfine field of that order, which would split it.", "The remaining notes are on the crystal's structure and ground state.", "r²SCAN can choose the wrong magnetic order in a metal."], "caution": "Some of these results are doubtful; see the notes after them.", "values": {"sites": {"Gd": {"Vzz_1e21_V_per_m2": 2.15, "asymmetry": 0.02, "isotope": "155Gd", "quadrupole_coupling_size_MHz": 66.1, "highest_NQR_line_MHz": 33.1}, "Th": {"Vzz_1e21_V_per_m2": -2.73, "asymmetry": 0.47, "isotope": "229Th", "quadrupole_coupling_size_MHz": 206, "highest_NQR_line_MHz": 59.3}, "Mg": {"Vzz_1e21_V_per_m2": 0.31, "asymmetry": 0.49, "Vzz_axis": "at right angles to c (towards a neighbouring Mg)", "isotope": "25Mg", "quadrupole_coupling_size_MHz": 1.48, "highest_NQR_line_MHz": 0.425}}}, "structure": {"cell": {"a": 3.61, "c": 9.227}, "sites": [["Gd", "2g", 0, 0, 0.2617], ["Th", "1c", 0.5, 0.5, 0], ["Mg", "1d", 0.5, 0.5, 0.5]], "relaxed_in": "r²SCAN", "starting_structure": "a calculated one from the Alexandria database"}, "ground_state": {"method": "r²SCAN", "program": "dft", "energy_above_hull_meV_per_atom": 18, "magnetic_order": "antiferromagnetic"}, "notes_on_the_results": {"notes": ["At Gd and Th, a coarser mesh of k-points may change the gradient by up to a quarter, or by 0.04 × 10²¹ V/m² where it is small.", "The remaining notes are on the crystal's structure and ground state.", "In its magnetic order, a distortion strains the crystal by up to 0.3%, which is averaged out in the structure that is given."]}, "run_times": {"this_property": ["r²SCAN single point with electric field gradients, 2 runs (8 atoms, spin-polarised): 51 s (1,824 k-points) and 78 s (840 k-points) on 16 vCPUs."]}}